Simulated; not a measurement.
{"series": "A free film of ZrO2 with faces that come from the fluorite cube's {100}, 6 layers of cations thick, at its crystal's own lattice, bare", "what_changes": "the phase and its face", "about": "These values are gathered from the members' own records, and the series may have further members that aren't given here. A pair of members is compared in the methods that have both. The methods disagree on it if two put it in opposite orders, each by more than any stated margin, and it's otherwise too close to tell if one is within that margin. Signs are counted likewise. A percentage is null where the mean size is within the margin. Agreement between methods doesn't show that they're right.", "quantities": [{"quantity": "the mean surface energy of its two faces, in J/m²", "methods_and_checks": ["Single points, in VASP unless another code is named, on r²SCAN+rVV10 structures that the learned potential PET-MAD searched, at 0 K with static nuclei. One-shot HSE06 is HSE06's energy and levels on r²SCAN+rVV10's orbitals, without self-consistency. r²SCAN+rVV10's bare surface energies, as means over Wulff shapes, against 17 measured on oxides, nearly all by calorimetry on powders: 28% off on average (our mark is 25%), and 7 are too large in size; the changes between them are 79% off (mark 50%), and 37 of 49 go the right way. This missed our marks. The measurements disagree too: monoclinic ZrO2 has 3.45 J/m² by its heat of solution (Radha et al., 2009), and 1.93 by that of adsorbing water (Drazin and Castro, 2015). r²SCAN+rVV10's shifts of the outer atoms, against 18 from diffraction on TiO2, Al2O3, MgO and ZnO: 64% off on average (our mark is 40%), and 12 are too large in size; 16 of 18 have the right sign. This missed our marks. A search with twice the effort, from another seed, found a lower form, by over 0.02 J/m², in 0 of 40 bare films that keep their phase. The largest gain was 0.00 J/m², or 0% of their mean surface energy. The records give the forms so found, but a film with no such start may have missed as much."], "members": [{"member": "antipolar orthorhombic (Pbca), (001)", "note": "A film that we count as having left this phase is 0.16 J/m² lower in r²SCAN+rVV10. Any faces with which it leaves its phase are passed over, so its faces needn't be those that it has at other thicknesses. It was cut through a plane of cations, which left at least one face grooved or stepped, with its outer plane only partly filled. Its layers here are equal groups of cations in order of their heights as cut, and one may span two planes.", "r²SCAN+rVV10": 1.971, "r²SCAN": 1.707, "PBEsol": 1.565, "LDA": 1.812, "one-shot HSE06": 1.574, "PBEsol in Quantum ESPRESSO": 1.584}, {"member": "antipolar orthorhombic (Pbca), (010)", "note": "A film that we count as having left this phase is 0.05 J/m² lower in r²SCAN+rVV10.", "r²SCAN+rVV10": 1.975, "r²SCAN": 1.72, "PBEsol": 1.575, "LDA": 1.799, "one-shot HSE06": 1.545}, {"member": "antipolar orthorhombic (Pbca), (100)", "note": "A film that we count as having left this phase is 0.33 J/m² lower in r²SCAN+rVV10. Any faces with which it leaves its phase are passed over, so its faces needn't be those that it has at other thicknesses.", "r²SCAN+rVV10": 2.118, "r²SCAN": 1.878, "PBEsol": 1.726, "LDA": 1.949, "one-shot HSE06": 1.755, "HSE06": 1.752}, {"member": "cubic (Fm-3m), (100)", "note": "It keeps its phase only while its symmetry is held.", "r²SCAN+rVV10": 2.677, "r²SCAN": 2.409, "PBEsol": 2.242, "LDA": 2.502, "one-shot HSE06": 2.276, "HSE06": 2.275}, {"member": "monoclinic (P2₁/c), (001)", "r²SCAN+rVV10": 1.825, "r²SCAN": 1.58, "PBEsol": 1.547, "LDA": 1.839, "one-shot HSE06": 1.476, "HSE06": 1.476}, {"member": "monoclinic (P2₁/c), (010)", "r²SCAN+rVV10": 1.602, "r²SCAN": 1.388, "PBEsol": 1.331, "LDA": 1.58, "one-shot HSE06": 1.295, "HSE06": 1.296}, {"member": "monoclinic (P2₁/c), (100)", "r²SCAN+rVV10": 1.951, "r²SCAN": 1.731, "PBEsol": 1.597, "LDA": 1.818, "one-shot HSE06": 1.627, "HSE06": 1.624}, {"member": "non-polar orthorhombic (Pbcn), (001)", "note": "It has left its phase, as it was cut. ZrO2's free Pbcn crystal isn't quite a minimum in r²SCAN+rVV10. "}, {"member": "non-polar orthorhombic (Pbcn), (100)", "note": "A film that we count as having left this phase is 0.59 J/m² lower in r²SCAN+rVV10. ZrO2's free Pbcn crystal isn't quite a minimum in r²SCAN+rVV10. Any faces with which it leaves its phase are passed over, so its faces needn't be those that it has at other thicknesses.", "r²SCAN+rVV10": 2.263, "r²SCAN": 2.05, "PBEsol": 1.889, "LDA": 2.134, "one-shot HSE06": 2.014, "HSE06": 2.002}, {"member": "polar orthorhombic (Pca2₁), (001)", "note": "It has left its phase, as it was cut, and its middle fits the monoclinic (P2₁/c) crystal."}, {"member": "polar orthorhombic (Pca2₁), (010)", "note": "A film that we count as having left this phase is 0.37 J/m² lower in r²SCAN+rVV10. Any faces with which it leaves its phase are passed over, so its faces needn't be those that it has at other thicknesses.", "r²SCAN+rVV10": 2.093, "r²SCAN": 1.862, "PBEsol": 1.709, "LDA": 1.929, "one-shot HSE06": 1.748, "HSE06": 1.745}, {"member": "polar orthorhombic (Pca2₁), (100)", "note": "A film that we count as having left this phase is 0.03 J/m² lower in r²SCAN+rVV10.", "r²SCAN+rVV10": 1.766, "r²SCAN": 1.505, "PBEsol": 1.457, "LDA": 1.737, "one-shot HSE06": 1.372, "HSE06": 1.373}, {"member": "tetragonal (P4₂/nmc), (001)", "note": "A film that we count as having left this phase is 0.03 J/m² lower in r²SCAN+rVV10.", "r²SCAN+rVV10": 1.649, "r²SCAN": 1.385, "PBEsol": 1.354, "LDA": 1.664, "one-shot HSE06": 1.269, "HSE06": 1.273}, {"member": "tetragonal (P4₂/nmc), (110)", "note": "A film that we count as having left this phase is 0.54 J/m² lower in r²SCAN+rVV10. Any faces with which it leaves its phase are passed over, so its faces needn't be those that it has at other thicknesses.", "r²SCAN+rVV10": 2.137, "r²SCAN": 1.874, "PBEsol": 1.825, "LDA": 2.152, "one-shot HSE06": 1.785, "HSE06": 1.784}], "agreement": {"margin": 0.02, "all methods": {"on_each_member's_sign": {"agree": 12, "disagree": 0}, "on_each_pair's_order": {"agree": 55, "disagree": 5, "too_close_to_tell": 6}}, "r²SCAN against r²SCAN+rVV10": {"on_each_member's_sign": {"agree": 12, "disagree": 0}, "on_each_pair's_order": {"agree": 59, "disagree": 0, "too_close_to_tell": 7}, "mean_difference": -0.245, "mean_absolute_difference_as_percent_of_the_mean_size": 12.2, "mean_absolute_difference_in_changes_between_members_as_percent_of_their_mean_size": 7.3}, "PBEsol against r²SCAN+rVV10": {"on_each_member's_sign": {"agree": 12, "disagree": 0}, "on_each_pair's_order": {"agree": 60, "disagree": 1, "too_close_to_tell": 5}, "mean_difference": -0.351, "mean_absolute_difference_as_percent_of_the_mean_size": 17.5, "mean_absolute_difference_in_changes_between_members_as_percent_of_their_mean_size": 19.9}, "LDA against r²SCAN+rVV10": {"on_each_member's_sign": {"agree": 12, "disagree": 0}, "on_each_pair's_order": {"agree": 57, "disagree": 3, "too_close_to_tell": 6}, "mean_difference": -0.0927, "mean_absolute_difference_as_percent_of_the_mean_size": 5.0, "mean_absolute_difference_in_changes_between_members_as_percent_of_their_mean_size": 28.4}, "one-shot HSE06 against r²SCAN+rVV10": {"on_each_member's_sign": {"agree": 12, "disagree": 0}, "on_each_pair's_order": {"agree": 60, "disagree": 2, "too_close_to_tell": 4}, "mean_difference": -0.358, "mean_absolute_difference_as_percent_of_the_mean_size": 17.9, "mean_absolute_difference_in_changes_between_members_as_percent_of_their_mean_size": 16.9}, "HSE06 against r²SCAN+rVV10": {"on_each_member's_sign": {"agree": 10, "disagree": 0}, "on_each_pair's_order": {"agree": 42, "disagree": 1, "too_close_to_tell": 2}, "mean_difference": -0.348, "mean_absolute_difference_as_percent_of_the_mean_size": 17.3, "mean_absolute_difference_in_changes_between_members_as_percent_of_their_mean_size": 12.9}}}, {"quantity": "the film's energy over the compound's usual crystal, in meV per cation", "methods_and_checks": ["Single points, in VASP unless another code is named, on r²SCAN+rVV10 structures that the learned potential PET-MAD searched, at 0 K with static nuclei. One-shot HSE06 is HSE06's energy and levels on r²SCAN+rVV10's orbitals, without self-consistency. r²SCAN+rVV10's bare surface energies, as means over Wulff shapes, against 17 measured on oxides, nearly all by calorimetry on powders: 28% off on average (our mark is 25%), and 7 are too large in size; the changes between them are 79% off (mark 50%), and 37 of 49 go the right way. This missed our marks. The measurements disagree too: monoclinic ZrO2 has 3.45 J/m² by its heat of solution (Radha et al., 2009), and 1.93 by that of adsorbing water (Drazin and Castro, 2015). r²SCAN+rVV10's shifts of the outer atoms, against 18 from diffraction on TiO2, Al2O3, MgO and ZnO: 64% off on average (our mark is 40%), and 12 are too large in size; 16 of 18 have the right sign. This missed our marks. A search with twice the effort, from another seed, found a lower form, by over 0.02 J/m², in 0 of 40 bare films that keep their phase. The largest gain was 0.00 J/m², or 0% of their mean surface energy. The records give the forms so found, but a film with no such start may have missed as much."], "members": [{"member": "antipolar orthorhombic (Pbca), (001)", "note": "A film that we count as having left this phase is 0.16 J/m² lower in r²SCAN+rVV10. Any faces with which it leaves its phase are passed over, so its faces needn't be those that it has at other thicknesses. It was cut through a plane of cations, which left at least one face grooved or stepped, with its outer plane only partly filled. Its layers here are equal groups of cations in order of their heights as cut, and one may span two planes.", "r²SCAN+rVV10": 564.2, "r²SCAN": 510.3, "PBEsol": 472.4, "LDA": 525.9, "one-shot HSE06": 488.2}, {"member": "antipolar orthorhombic (Pbca), (010)", "note": "A film that we count as having left this phase is 0.05 J/m² lower in r²SCAN+rVV10.", "r²SCAN+rVV10": 547.0, "r²SCAN": 497.8, "PBEsol": 460.5, "LDA": 505.4, "one-shot HSE06": 465.9}, {"member": "antipolar orthorhombic (Pbca), (100)", "note": "A film that we count as having left this phase is 0.33 J/m² lower in r²SCAN+rVV10. Any faces with which it leaves its phase are passed over, so its faces needn't be those that it has at other thicknesses.", "r²SCAN+rVV10": 610.7, "r²SCAN": 562.6, "PBEsol": 521.5, "LDA": 569.0, "one-shot HSE06": 543.1, "HSE06": 542.8}, {"member": "cubic (Fm-3m), (100)", "note": "It keeps its phase only while its symmetry is held.", "r²SCAN+rVV10": 856.8, "r²SCAN": 814.3, "PBEsol": 745.1, "LDA": 766.4, "one-shot HSE06": 785.3, "HSE06": 780.6}, {"member": "monoclinic (P2₁/c), (001)", "r²SCAN+rVV10": 509.8, "r²SCAN": 441.2, "PBEsol": 432.0, "LDA": 513.7, "one-shot HSE06": 412.2, "HSE06": 412.2}, {"member": "monoclinic (P2₁/c), (010)", "r²SCAN+rVV10": 446.6, "r²SCAN": 386.9, "PBEsol": 371.0, "LDA": 440.5, "one-shot HSE06": 361.1, "HSE06": 361.4}, {"member": "monoclinic (P2₁/c), (100)", "r²SCAN+rVV10": 562.1, "r²SCAN": 498.7, "PBEsol": 460.1, "LDA": 523.7, "one-shot HSE06": 468.5, "HSE06": 468.0}, {"member": "non-polar orthorhombic (Pbcn), (001)", "note": "It has left its phase, as it was cut. ZrO2's free Pbcn crystal isn't quite a minimum in r²SCAN+rVV10. ", "r²SCAN+rVV10": 648.3, "r²SCAN": 577.9, "PBEsol": 552.7, "LDA": 637.7, "one-shot HSE06": 555.1, "HSE06": 554.4}, {"member": "non-polar orthorhombic (Pbcn), (100)", "note": "A film that we count as having left this phase is 0.59 J/m² lower in r²SCAN+rVV10. ZrO2's free Pbcn crystal isn't quite a minimum in r²SCAN+rVV10. Any faces with which it leaves its phase are passed over, so its faces needn't be those that it has at other thicknesses.", "r²SCAN+rVV10": 827.7, "r²SCAN": 746.7, "PBEsol": 731.5, "LDA": 844.3, "one-shot HSE06": 718.2, "HSE06": 718.1}, {"member": "polar orthorhombic (Pca2₁), (001)", "note": "It has left its phase, as it was cut, and its middle fits the monoclinic (P2₁/c) crystal.", "r²SCAN+rVV10": 512.9, "r²SCAN": 446.0, "PBEsol": 433.6, "LDA": 511.4, "one-shot HSE06": 416.8, "HSE06": 416.9}, {"member": "polar orthorhombic (Pca2₁), (010)", "note": "A film that we count as having left this phase is 0.37 J/m² lower in r²SCAN+rVV10. Any faces with which it leaves its phase are passed over, so its faces needn't be those that it has at other thicknesses.", "r²SCAN+rVV10": 618.5, "r²SCAN": 569.4, "PBEsol": 529.0, "LDA": 578.2, "one-shot HSE06": 550.0, "HSE06": 549.5}, {"member": "polar orthorhombic (Pca2₁), (100)", "note": "A film that we count as having left this phase is 0.03 J/m² lower in r²SCAN+rVV10.", "r²SCAN+rVV10": 507.6, "r²SCAN": 452.9, "PBEsol": 442.3, "LDA": 505.2, "one-shot HSE06": 429.8, "HSE06": 430.4}, {"member": "tetragonal (P4₂/nmc), (001)", "note": "A film that we count as having left this phase is 0.03 J/m² lower in r²SCAN+rVV10.", "r²SCAN+rVV10": 504.2, "r²SCAN": 452.0, "PBEsol": 442.6, "LDA": 502.1, "one-shot HSE06": 437.9, "HSE06": 437.6}, {"member": "tetragonal (P4₂/nmc), (110)", "note": "A film that we count as having left this phase is 0.54 J/m² lower in r²SCAN+rVV10. Any faces with which it leaves its phase are passed over, so its faces needn't be those that it has at other thicknesses.", "r²SCAN+rVV10": 649.0, "r²SCAN": 595.5, "PBEsol": 580.8, "LDA": 647.0, "one-shot HSE06": 587.8, "HSE06": 586.4}], "agreement": {"margin": 3.0, "all methods": {"on_each_member's_sign": {"agree": 14, "disagree": 0}, "on_each_pair's_order": {"agree": 78, "disagree": 8, "too_close_to_tell": 5}}, "r²SCAN against r²SCAN+rVV10": {"on_each_member's_sign": {"agree": 14, "disagree": 0}, "on_each_pair's_order": {"agree": 83, "disagree": 3, "too_close_to_tell": 5}, "mean_difference": -58.1, "mean_absolute_difference_as_percent_of_the_mean_size": 9.7, "mean_absolute_difference_in_changes_between_members_as_percent_of_their_mean_size": 9.5}, "PBEsol against r²SCAN+rVV10": {"on_each_member's_sign": {"agree": 14, "disagree": 0}, "on_each_pair's_order": {"agree": 82, "disagree": 3, "too_close_to_tell": 6}, "mean_difference": -85.0, "mean_absolute_difference_as_percent_of_the_mean_size": 14.2, "mean_absolute_difference_in_changes_between_members_as_percent_of_their_mean_size": 13.1}, "LDA against r²SCAN+rVV10": {"on_each_member's_sign": {"agree": 14, "disagree": 0}, "on_each_pair's_order": {"agree": 83, "disagree": 3, "too_close_to_tell": 5}, "mean_difference": -21.1, "mean_absolute_difference_as_percent_of_the_mean_size": 4.0, "mean_absolute_difference_in_changes_between_members_as_percent_of_their_mean_size": 23.7}, "one-shot HSE06 against r²SCAN+rVV10": {"on_each_member's_sign": {"agree": 14, "disagree": 0}, "on_each_pair's_order": {"agree": 83, "disagree": 4, "too_close_to_tell": 4}, "mean_difference": -81.8, "mean_absolute_difference_as_percent_of_the_mean_size": 13.7, "mean_absolute_difference_in_changes_between_members_as_percent_of_their_mean_size": 13.0}, "HSE06 against r²SCAN+rVV10": {"on_each_member's_sign": {"agree": 12, "disagree": 0}, "on_each_pair's_order": {"agree": 60, "disagree": 4, "too_close_to_tell": 2}, "mean_difference": -83.0, "mean_absolute_difference_as_percent_of_the_mean_size": 13.7, "mean_absolute_difference_in_changes_between_members_as_percent_of_their_mean_size": 12.5}}}, {"quantity": "the film's gap, in eV", "methods_and_checks": ["Single points, in VASP unless another code is named, on r²SCAN+rVV10 structures that the learned potential PET-MAD searched, at 0 K with static nuclei. One-shot HSE06 is HSE06's energy and levels on r²SCAN+rVV10's orbitals, without self-consistency. The crystals' ionisation energies in HSE06, one-shot or self-consistent, against 9 from photoemission on oxides and GaN: 7% off on average (our mark is 10%), and 3 are too large in size; the changes between them are 71% off (mark 50%), and 24 of 27 go the right way. This missed our marks. A search with twice the effort, from another seed, found a lower form, by over 0.02 J/m², in 0 of 40 bare films that keep their phase. The largest gain was 0.00 J/m², or 0% of their mean surface energy. The records give the forms so found, but a film with no such start may have missed as much. One-shot gaps are wider than self-consistent ones by 10% in TiO2, 32% in CeO2, and within 5% of them in our other compounds that had both."], "members": [{"member": "antipolar orthorhombic (Pbca), (001)", "note": "A film that we count as having left this phase is 0.16 J/m² lower in r²SCAN+rVV10. Any faces with which it leaves its phase are passed over, so its faces needn't be those that it has at other thicknesses. It was cut through a plane of cations, which left at least one face grooved or stepped, with its outer plane only partly filled. Its layers here are equal groups of cations in order of their heights as cut, and one may span two planes.", "r²SCAN+rVV10": 3.77, "one-shot HSE06": 4.94}, {"member": "antipolar orthorhombic (Pbca), (010)", "note": "A film that we count as having left this phase is 0.05 J/m² lower in r²SCAN+rVV10.", "r²SCAN+rVV10": 3.62, "one-shot HSE06": 4.85}, {"member": "antipolar orthorhombic (Pbca), (100)", "note": "A film that we count as having left this phase is 0.33 J/m² lower in r²SCAN+rVV10. Any faces with which it leaves its phase are passed over, so its faces needn't be those that it has at other thicknesses.", "r²SCAN+rVV10": 4.08, "one-shot HSE06": 5.27, "HSE06": 5.17}, {"member": "cubic (Fm-3m), (100)", "note": "It keeps its phase only while its symmetry is held.", "r²SCAN+rVV10": 2.72, "one-shot HSE06": 3.89, "HSE06": 3.76}, {"member": "monoclinic (P2₁/c), (001)", "r²SCAN+rVV10": 3.96, "one-shot HSE06": 5.15, "HSE06": 5.03}, {"member": "monoclinic (P2₁/c), (010)", "r²SCAN+rVV10": 4.01, "one-shot HSE06": 5.22, "HSE06": 5.13}, {"member": "monoclinic (P2₁/c), (100)", "r²SCAN+rVV10": 3.94, "one-shot HSE06": 5.1, "HSE06": 4.99}, {"member": "non-polar orthorhombic (Pbcn), (001)", "note": "It has left its phase, as it was cut. ZrO2's free Pbcn crystal isn't quite a minimum in r²SCAN+rVV10. ", "r²SCAN+rVV10": 3.97, "one-shot HSE06": 5.12, "HSE06": 5.02}, {"member": "non-polar orthorhombic (Pbcn), (100)", "note": "A film that we count as having left this phase is 0.59 J/m² lower in r²SCAN+rVV10. ZrO2's free Pbcn crystal isn't quite a minimum in r²SCAN+rVV10. Any faces with which it leaves its phase are passed over, so its faces needn't be those that it has at other thicknesses.", "r²SCAN+rVV10": 3.76, "one-shot HSE06": 4.95, "HSE06": 4.8}, {"member": "polar orthorhombic (Pca2₁), (001)", "note": "It has left its phase, as it was cut, and its middle fits the monoclinic (P2₁/c) crystal.", "r²SCAN+rVV10": 3.98, "one-shot HSE06": 5.18, "HSE06": 5.06}, {"member": "polar orthorhombic (Pca2₁), (010)", "note": "A film that we count as having left this phase is 0.37 J/m² lower in r²SCAN+rVV10. Any faces with which it leaves its phase are passed over, so its faces needn't be those that it has at other thicknesses.", "r²SCAN+rVV10": 4.12, "one-shot HSE06": 5.27, "HSE06": 5.17}, {"member": "polar orthorhombic (Pca2₁), (100)", "note": "A film that we count as having left this phase is 0.03 J/m² lower in r²SCAN+rVV10.", "r²SCAN+rVV10": 4.01, "one-shot HSE06": 5.22, "HSE06": 5.1}, {"member": "tetragonal (P4₂/nmc), (001)", "note": "A film that we count as having left this phase is 0.03 J/m² lower in r²SCAN+rVV10.", "r²SCAN+rVV10": 3.91, "one-shot HSE06": 5.13, "HSE06": 5.01}, {"member": "tetragonal (P4₂/nmc), (110)", "note": "A film that we count as having left this phase is 0.54 J/m² lower in r²SCAN+rVV10. Any faces with which it leaves its phase are passed over, so its faces needn't be those that it has at other thicknesses.", "r²SCAN+rVV10": 3.62, "one-shot HSE06": 4.83, "HSE06": 4.71}], "agreement": {"margin": 0.05, "all methods": {"on_each_member's_sign": {"agree": 14, "disagree": 0}, "on_each_pair's_order": {"agree": 67, "disagree": 0, "too_close_to_tell": 24}}, "one-shot HSE06 against r²SCAN+rVV10": {"on_each_member's_sign": {"agree": 14, "disagree": 0}, "on_each_pair's_order": {"agree": 67, "disagree": 0, "too_close_to_tell": 24}, "mean_difference": 1.19, "mean_absolute_difference_as_percent_of_the_mean_size": 31.1, "mean_absolute_difference_in_changes_between_members_as_percent_of_their_mean_size": 9.3}, "HSE06 against r²SCAN+rVV10": {"on_each_member's_sign": {"agree": 12, "disagree": 0}, "on_each_pair's_order": {"agree": 46, "disagree": 0, "too_close_to_tell": 20}, "mean_difference": 1.07, "mean_absolute_difference_as_percent_of_the_mean_size": 27.9, "mean_absolute_difference_in_changes_between_members_as_percent_of_their_mean_size": 9.3}}}, {"quantity": "the crystal's ionisation energy through the film's faces, as their mean, in eV", "methods_and_checks": ["Single points, in VASP unless another code is named, on r²SCAN+rVV10 structures that the learned potential PET-MAD searched, at 0 K with static nuclei. One-shot HSE06 is HSE06's energy and levels on r²SCAN+rVV10's orbitals, without self-consistency. The crystals' ionisation energies in HSE06, one-shot or self-consistent, against 9 from photoemission on oxides and GaN: 7% off on average (our mark is 10%), and 3 are too large in size; the changes between them are 71% off (mark 50%), and 24 of 27 go the right way. This missed our marks. A search with twice the effort, from another seed, found a lower form, by over 0.02 J/m², in 0 of 40 bare films that keep their phase. The largest gain was 0.00 J/m², or 0% of their mean surface energy. The records give the forms so found, but a film with no such start may have missed as much. One-shot gaps are wider than self-consistent ones by 10% in TiO2, 32% in CeO2, and within 5% of them in our other compounds that had both."], "members": [{"member": "antipolar orthorhombic (Pbca), (001)", "note": "A film that we count as having left this phase is 0.16 J/m² lower in r²SCAN+rVV10. Any faces with which it leaves its phase are passed over, so its faces needn't be those that it has at other thicknesses. It was cut through a plane of cations, which left at least one face grooved or stepped, with its outer plane only partly filled. Its layers here are equal groups of cations in order of their heights as cut, and one may span two planes.", "r²SCAN+rVV10": 7.69, "one-shot HSE06": 8.44}, {"member": "antipolar orthorhombic (Pbca), (010)", "note": "A film that we count as having left this phase is 0.05 J/m² lower in r²SCAN+rVV10.", "r²SCAN+rVV10": 8.93, "one-shot HSE06": 9.68}, {"member": "antipolar orthorhombic (Pbca), (100)", "note": "A film that we count as having left this phase is 0.33 J/m² lower in r²SCAN+rVV10. Any faces with which it leaves its phase are passed over, so its faces needn't be those that it has at other thicknesses.", "r²SCAN+rVV10": 7.77, "one-shot HSE06": 8.52, "HSE06": 8.53}, {"member": "cubic (Fm-3m), (100)", "note": "It keeps its phase only while its symmetry is held.", "r²SCAN+rVV10": 7.89, "one-shot HSE06": 8.58, "HSE06": 8.64}, {"member": "monoclinic (P2₁/c), (001)", "r²SCAN+rVV10": 7.62, "one-shot HSE06": 8.35, "HSE06": 8.33}, {"member": "monoclinic (P2₁/c), (010)", "r²SCAN+rVV10": 8.08, "one-shot HSE06": 8.81, "HSE06": 8.83}, {"member": "monoclinic (P2₁/c), (100)", "r²SCAN+rVV10": 7.78, "one-shot HSE06": 8.51, "HSE06": 8.52}, {"member": "non-polar orthorhombic (Pbcn), (001)", "note": "It has left its phase, as it was cut. ZrO2's free Pbcn crystal isn't quite a minimum in r²SCAN+rVV10. "}, {"member": "non-polar orthorhombic (Pbcn), (100)", "note": "A film that we count as having left this phase is 0.59 J/m² lower in r²SCAN+rVV10. ZrO2's free Pbcn crystal isn't quite a minimum in r²SCAN+rVV10. Any faces with which it leaves its phase are passed over, so its faces needn't be those that it has at other thicknesses.", "r²SCAN+rVV10": 7.89, "one-shot HSE06": 8.65, "HSE06": 8.65}, {"member": "polar orthorhombic (Pca2₁), (001)", "note": "It has left its phase, as it was cut, and its middle fits the monoclinic (P2₁/c) crystal."}, {"member": "polar orthorhombic (Pca2₁), (010)", "note": "A film that we count as having left this phase is 0.37 J/m² lower in r²SCAN+rVV10. Any faces with which it leaves its phase are passed over, so its faces needn't be those that it has at other thicknesses.", "r²SCAN+rVV10": 7.65, "one-shot HSE06": 8.4, "HSE06": 8.41}, {"member": "polar orthorhombic (Pca2₁), (100)", "note": "A film that we count as having left this phase is 0.03 J/m² lower in r²SCAN+rVV10.", "r²SCAN+rVV10": 7.78, "one-shot HSE06": 8.53, "HSE06": 8.54}, {"member": "tetragonal (P4₂/nmc), (001)", "note": "A film that we count as having left this phase is 0.03 J/m² lower in r²SCAN+rVV10.", "r²SCAN+rVV10": 8.12, "one-shot HSE06": 8.84, "HSE06": 8.86}, {"member": "tetragonal (P4₂/nmc), (110)", "note": "A film that we count as having left this phase is 0.54 J/m² lower in r²SCAN+rVV10. Any faces with which it leaves its phase are passed over, so its faces needn't be those that it has at other thicknesses.", "r²SCAN+rVV10": 8.09, "one-shot HSE06": 8.82, "HSE06": 8.84}], "agreement": {"margin": 0.05, "all methods": {"on_each_member's_sign": {"agree": 12, "disagree": 0}, "on_each_pair's_order": {"agree": 56, "disagree": 0, "too_close_to_tell": 10}}, "one-shot HSE06 against r²SCAN+rVV10": {"on_each_member's_sign": {"agree": 12, "disagree": 0}, "on_each_pair's_order": {"agree": 56, "disagree": 0, "too_close_to_tell": 10}, "mean_difference": 0.737, "mean_absolute_difference_as_percent_of_the_mean_size": 9.3, "mean_absolute_difference_in_changes_between_members_as_percent_of_their_mean_size": 5.8}, "HSE06 against r²SCAN+rVV10": {"on_each_member's_sign": {"agree": 10, "disagree": 0}, "on_each_pair's_order": {"agree": 37, "disagree": 0, "too_close_to_tell": 8}, "mean_difference": 0.748, "mean_absolute_difference_as_percent_of_the_mean_size": 9.5, "mean_absolute_difference_in_changes_between_members_as_percent_of_their_mean_size": 7.5}}}, {"quantity": "the mean surface stress, in N/m", "methods_and_checks": ["Single points, in VASP unless another code is named, on r²SCAN+rVV10 structures that the learned potential PET-MAD searched, at 0 K with static nuclei. One-shot HSE06 is HSE06's energy and levels on r²SCAN+rVV10's orbitals, without self-consistency. It hasn't been checked against measurements. A search with twice the effort, from another seed, found a lower form, by over 0.02 J/m², in 0 of 40 bare films that keep their phase. The largest gain was 0.00 J/m², or 0% of their mean surface energy. The records give the forms so found, but a film with no such start may have missed as much."], "members": [{"member": "antipolar orthorhombic (Pbca), (001)", "note": "A film that we count as having left this phase is 0.16 J/m² lower in r²SCAN+rVV10. Any faces with which it leaves its phase are passed over, so its faces needn't be those that it has at other thicknesses. It was cut through a plane of cations, which left at least one face grooved or stepped, with its outer plane only partly filled. Its layers here are equal groups of cations in order of their heights as cut, and one may span two planes.", "r²SCAN+rVV10": 0.07}, {"member": "antipolar orthorhombic (Pbca), (010)", "note": "A film that we count as having left this phase is 0.05 J/m² lower in r²SCAN+rVV10.", "r²SCAN+rVV10": -3.31}, {"member": "antipolar orthorhombic (Pbca), (100)", "note": "A film that we count as having left this phase is 0.33 J/m² lower in r²SCAN+rVV10. Any faces with which it leaves its phase are passed over, so its faces needn't be those that it has at other thicknesses.", "r²SCAN+rVV10": -0.86}, {"member": "cubic (Fm-3m), (100)", "note": "It keeps its phase only while its symmetry is held.", "r²SCAN+rVV10": -3.97}, {"member": "monoclinic (P2₁/c), (001)", "r²SCAN+rVV10": 3.6}, {"member": "monoclinic (P2₁/c), (010)", "r²SCAN+rVV10": 2.73}, {"member": "monoclinic (P2₁/c), (100)", "r²SCAN+rVV10": 0.04}, {"member": "non-polar orthorhombic (Pbcn), (001)", "note": "It has left its phase, as it was cut. ZrO2's free Pbcn crystal isn't quite a minimum in r²SCAN+rVV10. "}, {"member": "non-polar orthorhombic (Pbcn), (100)", "note": "A film that we count as having left this phase is 0.59 J/m² lower in r²SCAN+rVV10. ZrO2's free Pbcn crystal isn't quite a minimum in r²SCAN+rVV10. Any faces with which it leaves its phase are passed over, so its faces needn't be those that it has at other thicknesses.", "r²SCAN+rVV10": 5.61}, {"member": "polar orthorhombic (Pca2₁), (001)", "note": "It has left its phase, as it was cut, and its middle fits the monoclinic (P2₁/c) crystal."}, {"member": "polar orthorhombic (Pca2₁), (010)", "note": "A film that we count as having left this phase is 0.37 J/m² lower in r²SCAN+rVV10. Any faces with which it leaves its phase are passed over, so its faces needn't be those that it has at other thicknesses.", "r²SCAN+rVV10": -0.52}, {"member": "polar orthorhombic (Pca2₁), (100)", "note": "A film that we count as having left this phase is 0.03 J/m² lower in r²SCAN+rVV10.", "r²SCAN+rVV10": 0.78}, {"member": "tetragonal (P4₂/nmc), (001)", "note": "A film that we count as having left this phase is 0.03 J/m² lower in r²SCAN+rVV10.", "r²SCAN+rVV10": 1.94}, {"member": "tetragonal (P4₂/nmc), (110)", "note": "A film that we count as having left this phase is 0.54 J/m² lower in r²SCAN+rVV10. Any faces with which it leaves its phase are passed over, so its faces needn't be those that it has at other thicknesses.", "r²SCAN+rVV10": 5.07}]}, {"quantity": "the polar shift in the film's middle, as a percentage of the crystal's", "methods_and_checks": ["Single points, in VASP unless another code is named, on r²SCAN+rVV10 structures that the learned potential PET-MAD searched, at 0 K with static nuclei. One-shot HSE06 is HSE06's energy and levels on r²SCAN+rVV10's orbitals, without self-consistency. It hasn't been checked against measurements. A search with twice the effort, from another seed, found a lower form, by over 0.02 J/m², in 0 of 40 bare films that keep their phase. The largest gain was 0.00 J/m², or 0% of their mean surface energy. The records give the forms so found, but a film with no such start may have missed as much."], "members": [{"member": "polar orthorhombic (Pca2₁), (001)", "note": "It has left its phase, as it was cut, and its middle fits the monoclinic (P2₁/c) crystal."}, {"member": "polar orthorhombic (Pca2₁), (010)", "note": "A film that we count as having left this phase is 0.37 J/m² lower in r²SCAN+rVV10. Any faces with which it leaves its phase are passed over, so its faces needn't be those that it has at other thicknesses.", "r²SCAN+rVV10": 105.0}, {"member": "polar orthorhombic (Pca2₁), (100)", "note": "A film that we count as having left this phase is 0.03 J/m² lower in r²SCAN+rVV10.", "r²SCAN+rVV10": 79.0}]}]}